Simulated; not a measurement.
{"formula": "RbTh2Se6", "space_group": "Immm", "property": "optical response and colour of a metal", "method": {"name": "r²SCAN+rVV10", "program": "dft", "known_error": "In our tests on 21 metals, its reflectance near 633 nm missed the measured one by 4 percentage points in the median, but by 19 to 28 in copper, TiN and AuAl₂, and in an earlier test by 38 in VN."}, "notes": ["The spectrum is that of independent particles, without local fields or spin–orbit coupling. The free electrons' damping isn't calculated, but taken as 0.1 eV. The transitions between bands are smeared by 0.1 eV, and their lifetimes, which would smooth peaks and dips, are left out.", "The lowest plasmon is taken as the first energy at which ε₁ rises through zero with an ε₂ under 2, or under 5 if that zero is sharp. The strongest peak of energy loss can lie far higher. Over 8 eV ε₁ often grazes zero, so the plasmon can be many eV wide, and another zero could have counted. Its energy hasn't been tested against measurement."], "caution": "Some of these results are doubtful; see the notes after them.", "values": {"unscreened_plasma_energy_of_free_electrons_eV": 3.9, "least_unscreened_plasma_energy_over_polarisations_eV": 0.12, "polarisation_of_plasmon_and_onset": "along b", "lowest_plasmon_eV": 14.02, "interband_onset_eV": 1.53, "reflectance_percent": {"450 nm": 22, "550 nm": 28, "633 nm": 33, "650 nm": 34}, "permittivity_at_633_nm": {"ε1": 3.5, "ε2": 1.7}, "dip_in_reflectance": {"wavelength_nm": 440, "reflectance_percent": 22}, "interband_ε2": {"0.5 eV": 0.0, "0.75 eV": 0.0, "1 eV": 0.0, "1.25 eV": 0.0, "1.5 eV": 0.25, "2 eV": 1.4, "3 eV": 1.9, "5 eV": 5.4}, "colour_CIELAB": {"L*": 61, "a*": 4, "b*": 10, "C*": 10}, "sunlight_absorbed_by_an_opaque_piece_percent": 64, "daylight_through_a_10_nm_film_percent": 71, "width_of_hyperbolic_range_eV": 1.53, "absorption_of_a_small_sphere_in_water_um2_per_um3": {"400 to 700 nm": 14, "700 to 1350 nm": 3.0}, "mean_interband_ε2_from_800_to_2500_nm": 0.03}, "structure": {"cell": {"a": 4.229, "b": 5.564, "c": 22.504}, "sites": [["Rb", "2a", 0, 0, 0], ["Th", "4j", 0.5, 0, 0.3213], ["Se", "4i", 0, 0, 0.2284], ["Se", "8l", 0, 0.2455, 0.3941]], "relaxed_in": "r²SCAN+rVV10", "starting_structure": "a calculated one from the Materials Project"}, "ground_state": {"method": "r²SCAN+rVV10", "program": "dft", "energy_above_hull_meV_per_atom": 0, "magnetic_order": "none"}, "notes_on_the_results": {"notes": ["A reflectance is a flat surface's at normal incidence, and the colour is that of its mirror reflection in daylight. They and ε are means over polarisations. The film is free-standing, and the sunlight is AM1.5G. The sphere is far smaller than the wavelength, and a value for a range is a mean over photon energy. The dip is the lowest clear local minimum from 390 to 750 nm, and its place is only rough.", "The crystal is so anisotropic that the film is calculated from the whole tensor of ε, and not from its mean. The film's value is the daylight that passes through flat grains which are much wider than the wavelength, averaged over all their orientations, for unpolarised light that falls face on. A single crystal 10 nm thick would pass 63 to 85%, depending on its orientation. A film whose grains are far smaller than its thickness would pass 70%, by Bruggeman's effective medium. We haven't tested either model of the grains against a measured film, and grains of a size between them can give a value outside both.", "The free electrons' plasma energy is 3.90 eV (0.2 along a, 6.7 along b and 0.1 along c). The plasmon is given for light polarised along b, where the crystal conducts best. That polarisation's ε₁ first rises through zero at 2.53 eV, but with an ε₂ of 3.4 that is too damped to count as a plasmon. With such a loss a zero counts only if its width is under a fifth of its energy, and this one's width is 1.26 eV. The lowest zero that is sharp, or has little loss, is the plasmon at 14.02 eV.", "Up to 8 eV, the mean ε₂ of the transitions between bands has local peaks of 8.2 at 4.0 eV and 8.3 at 7.0 eV. For light polarised along b, the ε₂ of the transitions between bands first reaches 1 at 1.53 eV. A clear window, in which it stays under 1 just above the plasmon, is looked for only where the plasmon lies under 5 eV.", "At 633 nm, by axis, ε is 7.8 + 0.25i along a, −4.3 + 4.5i along b and 6.9 + 0.27i along c. Depending on the polarisation, it reflects 22% along a, 57% along b and 20% along c, a contrast of 37 points.", "Between 0.5 and 5 eV, a small sphere of it in water absorbs with its most prominent peak at 2.16 eV, where its cross-section for each volume is 21 μm² per μm³ and ε is −2.7 + 3.6i for the polarisation that absorbs most. By 5 eV that cross-section has risen further, to 33. The sphere's plasmon needs ε₁ near −3.5 and a small ε₂.", "From 0.3 eV, the lowest energy that is looked at, to 1.83 eV the crystal is hyperbolic: ε₁ is negative for one polarisation and positive for another, and in both larger in size than ε₂. The loss matters least at 1.24 eV, where ε is 7.1 + 0.00i along a, −21 + 2.4i along b and 6.3 + 0.00i along c. Its upper end is set by the negative ε₁, and just beyond it ε is −4.8 + 4.9i along b.", "Its free electrons move almost only along one direction. Such a metal often opens a gap by a Peierls distortion, which needs a larger cell or less symmetry than the relaxation allows."]}, "run_times": {"this_property": ["r²SCAN+rVV10 single point with independent-particle optics (9 atoms, 240 k-points, 96 empty bands): 58 min on 4 vCPUs (AMD EPYC)."]}}